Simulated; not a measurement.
{"material": "amorphous Sb₃₉Ge₂₂Te₃₉", "family": "selector and phase-change alloys", "design": {"base": "Ge", "second": "Te", "second_percent": 39, "third": "Sb", "third_percent": 39, "fourth": null, "fourth_percent": 0}, "nominal_atomic_percent": {"Ge": 22.0, "Sb": 39.0, "Te": 39.0}, "method": "One cell of this glass, which learned potentials quenched from the melt and DFT then relaxed. One cell's values scatter about the glass's. The melts were cooled under a load, which was chosen to bring six trial glasses near their measured densities. So fast a quench leaves more disorder than a real glass has, and the composition may really crystallise or unmix. VASP then calculated the cells in r²SCAN+rVV10 at one k-point, without spin. A cell counts as relaxed if no force is over 0.15 eV/Å. A learned potential proposes how the ions follow a strain or a field, and directions in which it slides are pinned. That can leave one cell's modulus a fifth too high. The moduli are Voigt's averages, an upper bound. Neighbours are counted within 0.4 Å of the sum of their covalent radii but not across four-membered rings, and their means are over the atoms. The mean bond length averages each kind of bond's median. The formation energy is from the elements' crystals and molecules, whose runs had their own cutoff and k-meshes, with no correction. The electrons' responses are plain r²SCAN's. The spectrum is of independent electrons on a finer mesh, with the empty bands raised by HSE06's shift. Tauc's line is fitted where α is 100,000 to 400,000 per cm. The index is at 1550 nm, from that spectrum alone. The index leaves out the defects' absorption, below the Tauc gap or under 0.25 eV in r²SCAN. A nearly gapless cell's index can be a fifth from the others'.", "check_against_measurements": {"summary": "Against measurements on chalcogenide films and glasses, this method's mean error, and its root-mean-square error in a change, were: density 3% low and 4% (32 cases, and 1 with no value); Young's modulus 14% low and 20% (32 cases); index 7% high and 11% (18 cases); dielectric constant κ 4% high and 24% (8 cases, and 2 with no value); Tauc gap 22% low and 29% (27 cases). Over amorphous materials of all sorts, they were 1% high and 2% for 50 bond lengths, and 1% high and 13% for 53 coordination numbers. Between like materials the Tauc gap did no better than predicting no change. There were too few cases to judge dielectric constant κ. No formation energy or thermal conductivity was compared.", "properties": {"density": {"bar": "met", "least_change_taken_as_resolved": "10%"}, "Young's modulus": {"bar": "missed, with an error in a change of 20%, against a bar of 13% and 44% for predicting no change", "least_change_taken_as_resolved": "22%"}, "refractive index": {"bar": "missed, with an error in a change of 11%, against a bar of 3.5% and 22% for predicting no change", "least_change_taken_as_resolved": "13%"}, "mean bond length": {"bar": "missed, with an error in a change of 2.7% among films, against a bar of 2% and 22% for predicting no change", "least_change_taken_as_resolved": "4%"}, "mean coordination number": {"bar": "missed, with an error in a change of 13% (15% among films), against a bar of 10% and 69% for predicting no change", "least_change_taken_as_resolved": "17%"}}, "failed": {"Tauc gap, between like materials": "an error in a change of 29%, against a bar of 9% and 24% for predicting no change"}}, "atoms_in_the_cell": {"Ge": 22, "Sb": 38, "Te": 38}, "density_g_per_cm3": 5.986, "youngs_modulus_gpa": 32.359, "mean_coordination": 3.0, "mean_bond_length_angstrom": 2.825, "formation_energy_ev_per_atom": 0.066, "refractive_index": 6.164, "bulk_modulus_gpa": 24.332, "shear_modulus_gpa": 12.657, "hse06_gap_between_levels_at_gamma_ev": 0.511, "failures": ["It gave no response to a field. Its Born charges missed their sum rule by over 0.1 e an atom, as a stalled run's can, and it is left out."], "structure_from_the_learned_potential": {"cubic_cell_side_angstrom": 14.432, "positions_angstrom": {"Ge": [[7.283, 3.611, 6.543], [6.135, 11.008, 6.435], [4.434, 4.736, 3.17], [13.085, 1.053, 1.905], [5.313, 12.986, 13.413], [8.338, 3.67, 2.594], [9.185, 1.428, 7.33], [12.433, 8.076, 13.673], [7.162, 11.719, 12.491], [5.706, 3.908, 10.355], [5.064, 9.015, 0.496], [9.745, 12.237, 5.232], [3.265, 0.95, 4.719], [0.581, 13.214, 11.601], [0.903, 9.588, 1.418], [3.064, 2.12, 6.952], [10.406, 10.946, 7.227], [13.821, 11.55, 13.055], [4.932, 0.241, 11.68], [9.564, 0.875, 3.26], [3.396, 1.724, 12.844], [5.957, 14.204, 1.006]], "Sb": [[9.903, 3.946, 12.888], [13.466, 1.797, 12.4], [3.114, 8.162, 4.758], [13.498, 12.552, 9.428], [13.895, 2.197, 5.605], [4.001, 13.049, 5.873], [7.097, 12.24, 2.493], [1.919, 14.426, 14.263], [1.8, 5.723, 12.302], [11.719, 7.922, 5.29], [10.938, 11.289, 9.812], [3.511, 11.925, 3.285], [8.354, 9.204, 6.979], [0.173, 5.78, 2.836], [7.433, 7.082, 4.462], [12.215, 0.92, 9.628], [6.064, 10.185, 10.567], [11.396, 11.316, 1.653], [10.83, 7.009, 7.934], [9.044, 13.7, 12.344], [4.497, 3.319, 0.296], [4.168, 13.69, 9.273], [1.035, 10.593, 8.597], [7.083, 2.093, 0.177], [6.173, 5.529, 12.729], [8.811, 6.623, 12.405], [12.458, 4.443, 11.636], [9.691, 13.91, 9.521], [5.329, 5.548, 5.803], [5.682, 7.242, 8.163], [7.265, 1.529, 11.746], [3.728, 5.614, 9.472], [3.755, 0.918, 1.906], [0.752, 7.028, 9.869], [2.505, 4.739, 6.991], [12.158, 4.568, 7.173], [1.21, 12.764, 6.626], [9.382, 7.281, 0.743]], "Te": [[2.614, 11.482, 10.783], [8.487, 8.926, 9.896], [1.859, 3.031, 11.196], [2.476, 7.226, 1.87], [0.065, 4.422, 8.77], [11.845, 0.434, 6.779], [12.859, 8.533, 1.953], [12.42, 8.022, 10.067], [1.982, 3.698, 3.706], [1.294, 10.383, 4.224], [12.327, 3.185, 3.503], [11.238, 10.901, 13.138], [9.188, 10.083, 3.859], [3.97, 9.588, 7.401], [11.632, 13.557, 3.912], [13.826, 5.547, 13.876], [9.354, 5.006, 4.992], [0.543, 2.394, 0.453], [0.751, 0.138, 4.068], [12.719, 10.389, 6.132], [7.564, 10.221, 0.188], [6.906, 6.122, 1.739], [11.297, 1.186, 14.22], [7.671, 5.102, 8.986], [4.785, 7.945, 12.363], [6.022, 2.592, 3.886], [6.763, 12.453, 8.823], [1.327, 0.654, 8.407], [3.546, 11.208, 14.226], [0.417, 9.1, 12.905], [5.39, 1.803, 8.06], [10.74, 4.791, 1.008], [9.261, 13.531, 1.149], [14.041, 12.402, 1.12], [5.318, 9.635, 3.706], [10.456, 3.221, 9.189], [14.283, 6.683, 5.546], [7.793, 14.028, 5.017]]}}, "structure_relaxed_by_dft": {"cubic_cell_side_angstrom": 14.537, "positions_angstrom": {"Ge": [[7.401, 3.757, 6.676], [6.014, 10.996, 6.493], [4.575, 4.72, 3.423], [13.23, 1.047, 1.956], [5.378, 13.142, 13.576], [8.426, 3.774, 2.788], [9.436, 1.382, 7.265], [12.612, 8.129, 13.554], [7.219, 11.861, 12.597], [5.785, 3.777, 10.378], [5.009, 9.169, 0.439], [9.778, 12.244, 5.242], [3.347, 0.989, 4.85], [0.617, 13.368, 11.661], [0.989, 9.601, 1.274], [3.07, 2.163, 7.086], [10.536, 11.06, 7.291], [13.973, 11.677, 13.142], [4.975, 0.305, 11.837], [9.663, 0.781, 3.348], [3.465, 1.856, 12.991], [6.074, 14.351, 1.067]], "Sb": [[9.818, 4.038, 13.046], [13.48, 1.798, 12.601], [3.087, 8.267, 4.753], [13.585, 12.649, 9.537], [14.058, 2.171, 5.591], [3.983, 13.092, 5.925], [7.121, 12.278, 2.521], [1.974, 0.123, 14.424], [1.862, 5.851, 12.031], [11.809, 8.022, 5.154], [10.942, 11.534, 9.905], [3.669, 12.276, 3.167], [8.504, 9.274, 7.111], [0.214, 5.746, 2.83], [7.291, 7.218, 4.623], [12.417, 0.987, 9.664], [6.136, 10.376, 10.622], [11.593, 11.244, 1.698], [10.812, 7.019, 7.748], [9.111, 13.867, 12.506], [4.598, 3.446, 0.325], [4.241, 13.877, 9.414], [1.124, 10.737, 8.582], [7.162, 2.141, 0.226], [5.96, 5.56, 12.73], [8.636, 6.694, 12.757], [12.408, 4.401, 11.676], [9.827, 14.202, 9.669], [5.331, 5.592, 6.055], [5.728, 7.251, 8.468], [7.321, 1.562, 11.889], [3.744, 5.477, 9.572], [3.826, 0.875, 1.99], [0.584, 7.099, 9.636], [2.374, 4.762, 7.112], [12.233, 4.528, 7.045], [1.15, 12.9, 6.63], [9.411, 7.302, 0.924]], "Te": [[2.658, 11.619, 10.826], [8.518, 9.024, 9.972], [1.789, 3.007, 11.334], [2.479, 7.2, 1.81], [14.474, 4.346, 8.871], [12.091, 0.277, 6.825], [13.05, 8.489, 1.822], [12.396, 7.877, 10.024], [2.089, 3.756, 3.876], [1.477, 10.578, 3.971], [12.408, 3.107, 3.551], [11.404, 11.096, 13.24], [9.266, 10.104, 3.84], [3.837, 9.5, 7.513], [11.731, 13.588, 4.008], [13.918, 5.658, 13.696], [9.466, 4.986, 5.124], [0.515, 2.49, 0.503], [0.867, 0.179, 3.984], [12.862, 10.42, 6.203], [7.54, 10.262, 0.146], [6.904, 6.104, 1.993], [11.32, 1.245, 14.45], [7.775, 5.173, 9.112], [4.759, 8.112, 12.442], [6.107, 2.557, 4.005], [6.78, 12.563, 8.845], [1.304, 0.628, 8.429], [3.53, 11.392, 14.321], [0.474, 9.209, 12.786], [5.483, 1.797, 8.093], [10.79, 4.842, 1.014], [9.37, 13.491, 1.221], [14.169, 12.458, 1.171], [5.454, 9.453, 3.829], [10.499, 3.214, 9.061], [14.357, 6.752, 5.495], [7.792, 13.983, 5.0]]}}, "run_times": ["melt and quench on a learned NEP in LAMMPS, and an anneal on PET-MAD-S 1.6, 6 runs (98 to 102 atoms): 1,217 to 1,682 s each on 4 vCPUs (AMD EPYC).", "r²SCAN+rVV10 relaxation in VASP, 6 runs (98 to 102 atoms): 590 to 1,176 s each on 16 vCPUs (AMD EPYC, Intel Xeon).", "r²SCAN response to a field in VASP, 2 runs (98 to 102 atoms): 1,984 to 3,101 s each on 16 vCPUs (Intel Xeon).", "r²SCAN+rVV10 elastic constants in VASP, 6 runs (98 to 102 atoms): 835 to 2,023 s each on 16 vCPUs (AMD EPYC, Intel Xeon).", "HSE06 levels in VASP, 4 runs (98 to 102 atoms): 138 to 380 s each on 16 vCPUs (AMD EPYC).", "r²SCAN optical spectrum in VASP, 4 runs (98 to 102 atoms): 411 to 781 s each on 16 vCPUs (AMD EPYC, Intel Xeon).", "r²SCAN+rVV10 force constants in VASP (102 atoms): 785 s on 16 vCPUs (AMD EPYC).", "r²SCAN response to a field in VASP, with no result, 2 runs: 88 to 117 s each on 16 vCPUs (AMD EPYC)."]}